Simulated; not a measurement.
{"formula": "La2AgAu3In4", "space_group": "P-4m2", "property": "electric field gradients and quadrupole couplings", "method": {"name": "r²SCAN", "program": "dft", "known_error": "In our tests on 74 crystals, 83 quadrupole couplings of various elements lay typically 10% from the measured ones, and within 25% four times in five, though small ones can be far off."}, "notes": ["Spin–orbit coupling is left out, which can move the gradients at and beside Au and In. In our tests it moved some heavy elements' by next to nothing, and Bi's in Bi₂Se₃ by over half."], "caution": "Some of these results are doubtful; see the notes after them.", "values": {"sites": null}, "structure": {"cell": {"a": 4.587, "c": 11.493}, "sites": [["La", "2g", 0, 0.5, 0.2473], ["Ag", "1a", 0, 0, 0], ["Au", "1b", 0.5, 0.5, 0], ["Au", "2g", 0, 0.5, 0.6378], ["In", "1c", 0.5, 0.5, 0.5], ["In", "1d", 0, 0, 0.5], ["In", "2g", 0, 0.5, 0.8695]], "relaxed_in": "r²SCAN", "starting_structure": "a calculated one from the Alexandria database"}, "ground_state": {"method": "r²SCAN", "program": "dft", "energy_above_hull_meV_per_atom": 28, "magnetic_order": "none"}, "notes_on_the_results": {"notes": ["The gradients are for atoms at rest. Vzz is the tensor's principal value of largest size, in 10²¹ V/m², and η its asymmetry. C_Q is the size of eQVzz/h, for ¹⁹⁷Au, which has spin 3/2 and Q = +547 mb (Stone, IAEA, INDC(NDS)-0833, 2021). A site's number counts its element's sites in the structure's order. None is given as a value, since a gradient at Au didn't settle.", "At Au1, Vzz = −8.09 along c and η = 0, so ¹⁹⁷Au has C_Q = 107 MHz and its NQR line at 53.5 MHz.", "The gradient at Au2 didn't settle, since its Vzz of about +0.97 changes by 0.35 on a coarser mesh of k-points.", "By Löwdin's projections, Au1's d orbitals hold 9.65 electrons, and dxy + dx²−y² − (dxz + dyz)/2 − dz² is +0.02, with z along the axis of Vzz. These counts move charge from anions to cations, so they compare only between sites with like neighbours, and to about 0.03 electron. A positive imbalance makes Vzz more positive, but uneven p orbitals, which aren't counted, often outweigh it.", "Vzz at other sites: La +5.81, Ag −3.02, In1 −5.31, In2 −5.53, In3 −1.02.", "At another element's site that isn't called unsure, a coarser mesh of k-points may change the gradient by up to a quarter, or by 0.04 × 10²¹ V/m² where it is small."]}, "run_times": {"this_property": ["r²SCAN single point with electric field gradients, 2 runs (10 atoms, 800 eV cutoff): 65 s (768 k-points) and 2.1 min (1,620 k-points) on 16 vCPUs (AMD EPYC).", "r²SCAN single point (10 atoms, 384 k-points): 53 s on 4 vCPUs (AMD EPYC).", "Together these used 55 vCPU-minutes."]}}